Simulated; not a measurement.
{"material": "amorphous La₃₀Zr₂₉Al₂₄Hf₁₇ oxide", "nominal_atomic_percent": {"Al": 8.79, "Hf": 6.23, "La": 10.99, "O": 63.37, "Zr": 10.62}, "how_its_cells_were_made": "The learned potential PET-MAD-S 1.6 cooled 6 melts of about 101 atoms (starting temperature 3800 to 4500 K) at 84 to 98 K/ps, with its pressure corrected to DFT's, to 45% of their starting temperature, and then to 300 K in a few ps. VASP, in r²SCAN+rVV10 without spin, then relaxed each glass's atoms and volume at 0 K. Springs kept the hot anions from pairing. So fast a quench leaves more disorder than a real glass has, and the composition may really crystallise or unmix.", "cell": "Number 1 of 6. One cell's values scatter about the glass's.", "atoms_in_the_cell": {"Al": 9, "Hf": 6, "La": 11, "O": 64, "Zr": 11}, "structure": {"method": "A learned potential's quench, last relaxed in r²SCAN+rVV10 by our DFT code.", "cubic_cell_side_angstrom": 11.16, "positions_angstrom": {"Al": [[3.04, 4.84, 1.13], [4.97, 3.73, 3.34], [3.48, 8.06, 5.02], [8.52, 8.68, 8.1], [6.78, 9.76, 1.93], [8.48, 6.02, 9.82], [9.57, 0.09, 7.9], [8.53, 2.48, 6.0], [4.66, 0.61, 2.68]], "Hf": [[8.72, 7.66, 1.15], [1.63, 11.07, 4.2], [6.23, 6.81, 6.64], [0.05, 9.61, 10.02], [0.41, 6.34, 0.6], [5.84, 8.43, 10.44]], "La": [[7.69, 2.36, 2.38], [0.48, 2.52, 6.21], [5.23, 2.19, 6.54], [5.06, 1.0, 10.35], [0.92, 6.76, 3.93], [2.97, 8.8, 1.54], [7.98, 10.64, 4.93], [8.6, 5.46, 4.2], [1.67, 1.13, 0.66], [2.58, 7.54, 9.03], [0.4, 9.12, 6.49]], "O": [[4.03, 7.64, 3.41], [1.08, 8.15, 11.1], [9.55, 1.12, 6.42], [10.64, 10.2, 4.27], [8.25, 9.13, 2.69], [6.99, 4.98, 9.92], [11.05, 5.4, 2.38], [9.67, 9.35, 0.35], [6.47, 6.9, 4.62], [2.23, 6.37, 1.58], [9.23, 4.5, 8.96], [9.22, 9.7, 6.8], [5.86, 8.27, 1.5], [0.7, 4.68, 7.44], [0.1, 10.77, 8.24], [10.52, 6.78, 5.65], [9.63, 6.19, 0.04], [7.68, 6.36, 2.2], [2.83, 1.99, 9.95], [0.4, 8.18, 8.57], [5.13, 5.1, 6.95], [6.17, 10.94, 3.01], [1.91, 10.54, 10.1], [1.2, 10.42, 2.15], [2.85, 2.99, 7.15], [7.42, 1.94, 11.05], [0.78, 2.12, 8.47], [1.54, 0.34, 6.17], [3.93, 0.07, 1.14], [5.5, 10.03, 9.34], [1.34, 4.4, 4.63], [8.98, 0.42, 1.89], [2.58, 6.72, 5.77], [9.61, 3.88, 5.94], [7.62, 7.51, 10.56], [1.93, 3.48, 1.54], [5.61, 2.94, 9.02], [1.07, 5.1, 10.38], [4.78, 8.3, 6.11], [7.4, 2.83, 7.25], [4.39, 5.02, 2.28], [3.91, 8.16, 10.82], [0.8, 1.65, 3.64], [7.97, 5.87, 6.49], [3.51, 0.33, 3.92], [9.04, 9.96, 9.24], [2.87, 9.52, 7.64], [5.31, 7.01, 8.92], [3.81, 4.65, 10.72], [10.58, 7.87, 2.2], [10.77, 0.36, 11.05], [9.13, 7.06, 8.48], [6.89, 8.56, 7.52], [4.15, 3.68, 4.87], [2.05, 9.02, 4.56], [6.09, 11.09, 6.24], [4.17, 0.63, 7.99], [6.94, 10.26, 0.25], [3.07, 5.3, 8.32], [7.59, 1.81, 4.69], [8.84, 1.27, 9.05], [6.59, 4.39, 3.5], [5.16, 2.26, 2.44], [9.6, 3.4, 3.13]], "Zr": [[5.73, 6.55, 2.84], [4.98, 9.91, 7.39], [7.76, 3.07, 9.22], [0.47, 3.56, 3.01], [2.12, 0.47, 8.35], [8.71, 0.19, 10.89], [10.32, 10.04, 2.29], [9.98, 5.53, 7.25], [1.87, 3.76, 9.08], [3.05, 4.78, 6.22], [5.05, 4.96, 9.18]]}}, "density": {"method": "The volume that VASP's r²SCAN+rVV10 gave after the learned potential's quench.", "known_error": "It was 4% from the measured density (root mean square) in 45 oxide glasses and dense films.", "g_per_cm3": 5.82}, "thermal_conductivity": {"method": "Calculated by the harmonic theory of Allen and Feldman, in r²SCAN+rVV10 without spin, by our plane-wave PAW DFT code. That relaxed the cell's atoms again at its volume, to 0.003 eV/Å, and found its force constants by perturbation theory, at 500 eV and Γ. They were interpolated to 4×4×4 wavevectors, with the long-ranged forces of the Born charges. A mode's diffusivity sums its couplings to the others by the heat flux, and we gave that sum's delta function a Gaussian's standard deviation of 1.1 meV, which is four spacings of the lower half of the modes. The modes have Bose–Einstein statistics, and the structure is frozen at every temperature. Anharmonicity, the long free paths of sound waves, any electrons' heat and a film's interfaces are left out.", "known_error": "It usually reads low, and it failed its check on films. For about 55 bulk oxide glasses at room temperature, it gave a median 0.8 of the measured value, and 0.65 to 1.1 for eight in ten. About a quarter of those were measured as diffusivities, which we multiplied by our own heat capacities. For 19 oxide and nitride films the median was 0.8 too, but that range was 0.5 to 1.6, and it predicted the changes between one laboratory's films no better than assuming none. In–Zn and In–Ga–Zn oxides read 0.45 to 0.75, and no oxide of Hf or Zr could be checked. Other temperatures are nearly unchecked, and the cold values can be much lower still, as Si₃N₄'s was at 100 K.", "at_300_k_w_per_m_k": 0.823, "along_x_y_and_z_at_300_k_w_per_m_k": [0.796, 0.83, 0.845], "by_temperature_w_per_m_k": {"100 K": 0.407, "150 K": 0.566, "200 K": 0.683, "250 K": 0.765, "300 K": 0.823, "400 K": 0.896, "500 K": 0.936, "600 K": 0.96}}, "dielectric_response": {"method": "Perturbation theory in r²SCAN+rVV10 by our DFT code, on a shifted 2×2×2 mesh, with the ions' part from the harmonic modes at Γ. One soft mode can dominate that part in a cell.", "known_error": "These weren't themselves checked against measurements. In 356 oxide cells both constants were a median 2% above those of a method in VASP, whose static constant erred by about 25% against measured oxides. That one was 1.6 to 1.8 times too high for five of nine films with much La or Zr, and only 0.4 to 0.6 of the four highest measured constants, those of Nb₂O₅, SrTa₂O₆, LaLuO₃ and a bismuth borate.", "electronic_dielectric_constant": 3.99, "static_dielectric_constant": 20.2, "mean_born_charges_e": {"Al": 2.85, "Hf": 4.92, "La": 4.12, "O": -2.4, "Zr": 4.84}}, "run_times": ["r²SCAN+rVV10 relaxation, perturbation theory with a field and Allen–Feldman sums in our DFT code (101 atoms): 699 s on 16 vCPUs (AMD EPYC)."]}